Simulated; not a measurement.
{"material": "amorphous Ge₁₇In₁₂Se₇₁", "family": "selector and phase-change alloys", "design": {"base": "Se", "second": "Ge", "second_percent": 17, "third": "In", "third_percent": 12, "fourth": null, "fourth_percent": 0}, "nominal_atomic_percent": {"Ge": 17.0, "In": 12.0, "Se": 71.0}, "method": "One cell of this glass, which learned potentials quenched from the melt and DFT then relaxed. One cell's values scatter about the glass's. The melts were cooled under a load, which was chosen to bring six trial glasses near their measured densities. So fast a quench leaves more disorder than a real glass has, and the composition may really crystallise or unmix. VASP then calculated the cells in r²SCAN+rVV10 at one k-point, without spin. A cell counts as relaxed if no force is over 0.15 eV/Å. A learned potential proposes how the ions follow a strain or a field, and directions in which it slides are pinned. That can leave one cell's modulus a fifth too high. The moduli are Voigt's averages, an upper bound. Neighbours are counted within 0.4 Å of the sum of their covalent radii but not across four-membered rings, and their means are over the atoms. The mean bond length averages each kind of bond's median. The formation energy is from the elements' crystals and molecules, whose runs had their own cutoff and k-meshes, with no correction. The electrons' responses are plain r²SCAN's. The spectrum is of independent electrons on a finer mesh, with the empty bands raised by HSE06's shift. Tauc's line is fitted where α is 100,000 to 400,000 per cm. The index is at 1550 nm, from that spectrum alone. The index leaves out the defects' absorption, below the Tauc gap or under 0.25 eV in r²SCAN. A nearly gapless cell's index can be a fifth from the others'.", "check_against_measurements": {"summary": "Against measurements on chalcogenide films and glasses, this method's mean error, and its root-mean-square error in a change, were: density 3% low and 4% (32 cases, and 1 with no value); Young's modulus 14% low and 20% (32 cases); index 7% high and 11% (18 cases); dielectric constant κ 4% high and 24% (8 cases, and 2 with no value); Tauc gap 22% low and 29% (27 cases). Over amorphous materials of all sorts, they were 1% high and 2% for 50 bond lengths, and 1% high and 13% for 53 coordination numbers. Between like materials the Tauc gap did no better than predicting no change. There were too few cases to judge dielectric constant κ. No formation energy or thermal conductivity was compared.", "properties": {"density": {"bar": "met", "least_change_taken_as_resolved": "10%"}, "Young's modulus": {"bar": "missed, with an error in a change of 20%, against a bar of 13% and 44% for predicting no change", "least_change_taken_as_resolved": "22%"}, "refractive index": {"bar": "missed, with an error in a change of 11%, against a bar of 3.5% and 22% for predicting no change", "least_change_taken_as_resolved": "13%"}, "mean bond length": {"bar": "missed, with an error in a change of 2.7% among films, against a bar of 2% and 22% for predicting no change", "least_change_taken_as_resolved": "4%"}, "mean coordination number": {"bar": "missed, with an error in a change of 13% (15% among films), against a bar of 10% and 69% for predicting no change", "least_change_taken_as_resolved": "17%"}}, "failed": {"Tauc gap, between like materials": "an error in a change of 29%, against a bar of 9% and 24% for predicting no change"}}, "atoms_in_the_cell": {"Ge": 17, "In": 12, "Se": 71}, "density_g_per_cm3": 4.563, "youngs_modulus_gpa": 20.264, "mean_coordination": 2.76, "mean_bond_length_angstrom": 2.477, "formation_energy_ev_per_atom": -0.26, "bulk_modulus_gpa": 14.534, "shear_modulus_gpa": 7.993, "failures": [], "structure_from_the_learned_potential": {"cubic_cell_side_angstrom": 14.387, "positions_angstrom": {"Ge": [[10.725, 12.461, 5.821], [8.449, 13.87, 4.219], [5.674, 1.292, 13.718], [3.765, 8.999, 1.009], [11.412, 3.989, 1.691], [3.426, 0.774, 6.032], [4.741, 6.698, 5.661], [7.613, 4.728, 5.503], [6.619, 12.723, 1.107], [0.239, 8.748, 0.276], [0.247, 0.786, 13.203], [9.34, 6.32, 1.951], [10.894, 6.914, 9.626], [2.572, 11.615, 7.253], [5.76, 3.478, 11.235], [1.452, 5.629, 5.379], [12.648, 3.89, 9.092]], "In": [[7.756, 14.317, 10.906], [12.094, 0.408, 10.638], [12.106, 14.347, 1.888], [1.264, 0.304, 1.978], [7.431, 9.523, 1.402], [10.15, 11.366, 9.478], [1.295, 8.886, 3.802], [6.278, 11.89, 8.561], [0.372, 12.766, 4.668], [7.674, 8.355, 10.428], [5.431, 10.573, 12.52], [7.001, 1.702, 7.619]], "Se": [[10.44, 0.35, 5.202], [9.752, 8.634, 1.973], [0.818, 8.472, 11.338], [8.948, 3.218, 6.643], [1.597, 13.86, 6.949], [10.677, 5.244, 3.586], [2.05, 6.108, 7.637], [8.252, 14.274, 1.843], [12.201, 11.358, 4.229], [6.518, 4.577, 13.233], [14.147, 6.97, 4.487], [13.789, 4.125, 1.648], [13.731, 0.681, 3.793], [13.937, 13.366, 0.206], [0.621, 3.39, 5.381], [11.963, 11.979, 7.748], [12.762, 7.274, 0.045], [1.885, 1.93, 0.101], [5.638, 4.854, 6.818], [7.003, 5.792, 2.168], [10.208, 5.186, 0.027], [13.892, 5.284, 13.997], [3.351, 5.79, 3.958], [6.739, 1.045, 4.936], [10.49, 1.858, 1.384], [8.536, 11.692, 5.209], [7.675, 11.375, 13.801], [7.943, 0.898, 13.344], [4.692, 14.239, 4.216], [6.482, 8.119, 4.849], [3.757, 9.369, 3.374], [4.558, 4.937, 9.807], [0.81, 10.494, 6.058], [12.2, 7.295, 7.664], [7.22, 3.789, 3.328], [7.663, 2.629, 10.089], [11.205, 9.064, 10.822], [5.74, 7.943, 0.268], [12.798, 2.062, 12.521], [6.211, 11.275, 2.888], [5.213, 8.631, 10.874], [4.42, 1.366, 8.038], [2.539, 2.349, 4.481], [10.97, 12.051, 2.375], [2.831, 5.56, 11.276], [0.628, 3.391, 9.06], [2.151, 7.344, 0.394], [2.353, 11.001, 9.51], [4.387, 1.642, 11.753], [8.432, 6.975, 5.545], [0.1, 10.219, 12.797], [11.36, 1.956, 8.699], [2.487, 12.772, 3.138], [8.113, 13.786, 8.277], [12.112, 5.316, 10.916], [5.347, 3.348, 0.462], [14.341, 10.241, 2.031], [9.411, 8.937, 12.32], [8.689, 6.212, 9.409], [4.76, 11.292, 6.527], [12.098, 5.034, 7.038], [10.157, 13.062, 11.436], [14.003, 13.077, 10.367], [8.179, 10.057, 8.43], [3.458, 10.968, 14.163], [1.389, 14.274, 11.335], [5.515, 12.741, 10.871], [3.375, 7.982, 7.109], [1.351, 3.735, 11.258], [4.639, 13.885, 0.441], [0.514, 9.451, 9.302]]}}, "structure_relaxed_by_dft": {"cubic_cell_side_angstrom": 14.408, "positions_angstrom": {"Ge": [[10.737, 12.413, 5.8], [8.412, 13.849, 4.245], [5.698, 1.35, 13.72], [3.786, 8.985, 0.99], [11.454, 4.066, 1.789], [3.377, 0.75, 6.096], [4.591, 6.517, 5.488], [7.559, 4.635, 5.562], [6.644, 12.833, 1.124], [0.291, 8.844, 0.228], [0.3, 0.818, 13.213], [9.397, 6.441, 2.104], [10.897, 6.935, 9.699], [2.596, 11.588, 7.244], [5.863, 3.464, 11.161], [1.272, 5.609, 5.421], [12.719, 3.933, 9.095]], "In": [[7.8, 14.333, 10.91], [12.189, 0.437, 10.622], [12.064, 0.001, 1.956], [1.221, 0.293, 1.962], [7.43, 9.628, 1.432], [10.192, 11.365, 9.533], [1.317, 8.809, 3.782], [6.302, 11.919, 8.561], [0.355, 12.776, 4.715], [7.655, 8.377, 10.552], [5.452, 10.709, 12.548], [7.035, 1.611, 7.571]], "Se": [[10.433, 0.295, 5.208], [9.695, 8.744, 2.299], [0.694, 8.443, 11.285], [8.968, 3.261, 6.74], [1.567, 13.822, 7.01], [10.628, 5.251, 3.729], [2.066, 6.083, 7.627], [8.311, 14.329, 1.88], [12.245, 11.339, 4.194], [6.794, 4.522, 13.125], [14.034, 7.059, 4.593], [13.822, 4.33, 1.706], [13.745, 0.676, 3.822], [13.914, 13.44, 0.187], [0.468, 3.365, 5.473], [11.987, 11.86, 7.724], [12.776, 7.449, 0.031], [1.903, 1.97, 0.136], [5.419, 4.594, 6.593], [7.065, 5.711, 2.049], [10.246, 5.356, 0.151], [13.763, 5.368, 14.014], [3.06, 5.746, 3.845], [6.698, 0.984, 4.934], [10.542, 1.973, 1.309], [8.554, 11.64, 5.172], [7.714, 11.457, 13.85], [7.956, 0.897, 13.363], [4.518, 14.225, 4.201], [6.384, 7.814, 4.517], [3.8, 9.295, 3.362], [4.676, 4.965, 9.759], [0.854, 10.47, 6.026], [12.172, 7.37, 7.728], [7.238, 3.768, 3.322], [7.749, 2.57, 10.053], [11.24, 9.071, 10.936], [5.811, 7.955, 0.288], [12.913, 2.125, 12.482], [6.164, 11.379, 2.891], [5.179, 8.648, 11.039], [4.451, 1.274, 8.092], [2.427, 2.345, 4.602], [11.083, 12.021, 2.29], [2.959, 5.646, 11.217], [0.664, 3.372, 9.155], [2.146, 7.353, 0.351], [2.435, 10.853, 9.47], [4.379, 1.747, 11.784], [8.254, 6.913, 5.655], [0.136, 10.27, 12.737], [11.51, 1.954, 8.617], [2.488, 12.796, 3.144], [8.204, 13.752, 8.285], [12.098, 5.279, 10.945], [5.441, 3.522, 0.327], [0.133, 10.333, 2.01], [9.423, 8.967, 12.418], [8.683, 6.224, 9.511], [4.802, 11.355, 6.498], [12.171, 5.117, 7.06], [10.25, 13.126, 11.468], [14.119, 13.1, 10.345], [8.184, 10.045, 8.526], [3.511, 11.022, 14.26], [1.485, 14.186, 11.409], [5.493, 12.822, 10.866], [3.438, 7.915, 7.022], [1.416, 3.861, 11.322], [4.649, 13.982, 0.435], [0.46, 9.451, 9.253]]}}, "run_times": ["melt and quench on a learned NEP in LAMMPS, and an anneal on PET-MAD-S 1.6, 6 runs (100 atoms): 665 to 951 s each on 4 vCPUs (Intel Xeon).", "r²SCAN+rVV10 relaxation in VASP, 6 runs (100 atoms): 235 to 1,206 s each on 16 vCPUs (AMD EPYC, Intel Xeon).", "r²SCAN response to a field in VASP, with no result, 2 runs: 73 to 116 s each on 16 vCPUs (AMD EPYC).", "r²SCAN+rVV10 elastic constants in VASP, 6 runs (100 atoms): 610 to 1,452 s each on 16 vCPUs (AMD EPYC, Intel Xeon).", "HSE06 levels in VASP, 4 runs (100 atoms): 136 to 367 s each on 16 vCPUs (AMD EPYC, Intel Xeon).", "r²SCAN optical spectrum in VASP, 4 runs (100 atoms): 338 to 941 s each on 16 vCPUs (AMD EPYC, Intel Xeon).", "r²SCAN response to a field in VASP, 2 runs (100 atoms): 1,330 to 2,140 s each on 16 vCPUs (AMD EPYC, Intel Xeon).", "r²SCAN+rVV10 force constants in VASP, 2 runs (100 atoms): 375 to 732 s each on 16 vCPUs (AMD EPYC, Intel Xeon)."]}